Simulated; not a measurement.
{"formula": "Ba2N", "space_group": "P-3m1", "property": "electric field gradients and quadrupole couplings", "method": {"name": "r²SCAN+rVV10", "program": "dft", "known_error": "In our tests on 74 crystals, 83 quadrupole couplings of various elements lay typically 10% from the measured ones, and within 25% four times in five, though small ones can be far off."}, "notes": ["The gradients are for atoms at rest. Vzz is the tensor's principal value of largest size. A coupling is the size of eQVzz/h, for the isotope's tabulated quadrupole moment Q (Stone, IAEA, INDC(NDS)-0833, 2021)."], "caution": "Some of these results are doubtful; see the notes after them.", "structure": {"cell": {"a": 3.972, "c": 7.593}, "sites": [["Ba", "2d", "1/3", "2/3", 0.1968], ["N", "1a", 0, 0, 0]], "relaxed_in": "r²SCAN+rVV10", "starting_structure": "a calculated one from the Alexandria database"}, "values": {"sites": {"Ba": {"Vzz_1e21_V_per_m2": -8.45, "asymmetry": 0.0, "isotope": "137Ba", "quadrupole_coupling_size_MHz": 48.2, "highest_NQR_line_MHz": 24.1}, "N": {"Vzz_1e21_V_per_m2": 0.36, "asymmetry": 0.0, "Vzz_axis": "along c", "isotope": "14N", "quadrupole_coupling_size_MHz": 0.178, "highest_NQR_line_MHz": 0.133}}}, "ground_state": {"method": "r²SCAN+rVV10", "program": "dft", "energy_above_hull_meV_per_atom": 0, "magnetic_order": "none"}, "notes_on_the_results": {"notes": ["By Löwdin's projections, N's p orbital along the axis of Vzz holds 1.37 electrons, and the two across it 1.38 each on average. These counts move charge from anions to cations, so they compare only between sites with like neighbours, and to about 0.03 electron. In our tests an imbalance of under 0.2 electron followed the gradient poorly.", "At Ba, a coarser mesh of k-points may change the gradient by up to a quarter, or by 0.04 × 10²¹ V/m² where it is small."]}, "run_times": {"this_property": ["r²SCAN+rVV10 single point with electric field gradients, 2 runs (3 atoms): 8 s (4,356 k-points) and 17 s (11,520 k-points) on 16 vCPUs (AMD EPYC).", "r²SCAN+rVV10 single point (3 atoms, 2,601 k-points): 19 s on 4 vCPUs (AMD EPYC).", "Together these used 7.9 vCPU-minutes."]}}